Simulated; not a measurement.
{"formula": "Ag2SeO4", "space_group": "Fddd", "property": "spin–orbit splittings at the band edges", "method": {"name": "r²SCAN with spin–orbit coupling", "program": "dft", "known_error": "In our tests on 11 semiconductors with no atom heavier than tellurium, r²SCAN's split-off energies were typically 5% under the measured ones (in Carrier and Wei, arXiv:cond-mat/0403409), while its gaps are usually too narrow, and its spin splittings have had only one test against measurement (Sakano et al., arXiv:1205.3005)."}, "notes": ["The bands, and so the gap, were made self-consistent with spin–orbit coupling, with no atom moved.", "The crystal has an inversion, which with time reversal keeps every level twofold, so no band's spins are split.", "Coordinates of k are in the reciprocal axes of the conventional cell.", "The remaining notes are on the crystal's structure and ground state.", "r²SCAN puts Cu's and Ag's filled d levels too high, so such a compound's gap is typically 0.8 to 1.5 eV too narrow, and can close."], "structure": {"origin_choice": 2, "cell": {"a": 5.818, "b": 11.062, "c": 12.825}, "sites": [["Ag", "16f", 0.125, 0.427, 0.125], ["Se", "8a", 0.125, 0.125, 0.125], ["O", "32h", 0.0347, 0.2856, 0.4492]], "relaxed_in": "r²SCAN", "starting_structure": "a calculated one from the Materials Project"}, "values": {"r²SCAN_gap_without_the_coupling_eV": 0.91, "r²SCAN_gap_with_the_coupling_eV": 0.88, "valence_top_at": "near k = (0, 0, 0.83)", "conduction_bottom_at": "Γ", "valence_spin_splitting_meV": 0, "valence_spin_splitting_coefficient_α_eV_Å": 0, "conduction_spin_splitting_meV": 0, "conduction_spin_splitting_coefficient_α_eV_Å": 0}, "ground_state": {"method": "r²SCAN", "program": "dft", "energy_above_hull_meV_per_atom": 0, "magnetic_order": "none"}, "notes_on_the_results": {"notes": ["Without the coupling, neither edge is a threefold level that lies clear of the other bands, so no split-off energy is given.", "The remaining notes are on the crystal's structure and ground state.", "The crystal's relaxation began in space group P-1 with 14 atoms in the primitive cell, and ended within 0.03 Å of the higher symmetry of space group Fddd."]}, "run_times": {"this_property": ["r²SCAN+SOC single point with band energies (14 atoms, 80 k-points, with a search for the band edges over many further k-points): 21 s on 16 vCPUs (AMD EPYC)."]}}